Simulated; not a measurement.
{"formula": "SrCaGaSn", "space_group": "Amm2", "property": "electric field gradients and quadrupole couplings", "method": {"name": "r²SCAN", "program": "dft", "known_error": "In our tests on 74 crystals, 83 quadrupole couplings of various elements lay typically 10% from the measured ones, and within 25% four times in five, though small ones can be far off."}, "notes": ["The gradients are for atoms at rest. Vzz is the tensor's principal value of largest size. A coupling is the size of eQVzz/h, for the isotope's tabulated quadrupole moment Q (Stone, IAEA, INDC(NDS)-0833, 2021).", "Spin–orbit coupling is left out, which can move the gradients at and beside Sn. In our tests it moved some heavy elements' by next to nothing, and Bi's in Bi₂Se₃ by over half."], "caution": "Some of these results are doubtful; see the notes after them.", "values": {"sites": {"Sr": {"Vzz_1e21_V_per_m2": 2.4, "asymmetry": 0.18, "isotope": "87Sr", "quadrupole_coupling_size_MHz": 17.7, "highest_NQR_line_MHz": 2.94}, "Ca": {"Vzz_1e21_V_per_m2": -0.62, "asymmetry": 0.72, "isotope": "43Ca", "quadrupole_coupling_size_MHz": 0.611, "highest_NQR_line_MHz": 0.124}, "Ga": {"Vzz_1e21_V_per_m2": -1.75, "asymmetry": 0.18, "Vzz_axis": "along c", "isotope": "69Ga", "quadrupole_coupling_size_MHz": 7.22, "highest_NQR_line_MHz": 3.63}, "Sn": {"Vzz_1e21_V_per_m2": 7.35, "asymmetry": 0.59}}}, "structure": {"cell": {"a": 4.409, "b": 4.711, "c": 11.832}, "sites": [["Sr", "2a", 0, 0, 0], ["Ca", "2b", 0.5, 0, 0.2773], ["Ga", "2b", 0.5, 0, 0.5703], ["Sn", "2a", 0, 0, 0.7139]], "relaxed_in": "r²SCAN", "starting_structure": "a calculated one from the Alexandria database"}, "ground_state": {"method": "r²SCAN", "program": "dft", "energy_above_hull_meV_per_atom": 57, "magnetic_order": "none"}, "notes_on_the_results": {"notes": ["By Löwdin's projections, Ga's p orbital along the axis of Vzz holds 0.86 electrons, and the two across it 0.79 each on average. These counts move charge from anions to cations, so they compare only between sites with like neighbours, and to about 0.03 electron. In our tests an imbalance of under 0.2 electron followed the gradient poorly.", "At Sr, Ca and Sn, a coarser mesh of k-points may change the gradient by up to a quarter, or by 0.04 × 10²¹ V/m² where it is small."]}, "run_times": {"this_property": ["r²SCAN single point with electric field gradients, 2 runs (4 atoms): 19 s (3,234 k-points) and 37 s (8,320 k-points) on 16 vCPUs (AMD EPYC).", "r²SCAN single point (4 atoms, 1,760 k-points): 46 s on 4 vCPUs (AMD EPYC).", "Together these used 18 vCPU-minutes."]}}